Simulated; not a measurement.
{"formula": "SrCa6La", "space_group": "C2/m", "property": "Bader charges", "method": {"name": "r²SCAN, with Bader's analysis of the density", "program": "our DFT code", "known_error": "In our tests on over 100 crystals, our DFT code's and VASP's mean charges of an element differed by 0.01 e in the median, and by about 0.3 e at most, in perchlorates, where our DFT code's match a calculation with all the electrons."}, "notes": ["Sites are numbered by element in the order of the structure's list, and are given only where an element's atoms differ by 0.05 e or more.", "A Bader charge is not an oxidation state: in a salt it's usually smaller, and in an alloy it also counts how the atoms share the space.", "Our own script averages the atoms' charges, and gives any maximum of the density on a bond between two like atoms of a non-metal or metalloid to those atoms.", "Electrons between the atoms, as in an electride, count as an atom's unless the density has a maximum there.", "The remaining notes are on the crystal's structure and ground state.", "r²SCAN can give a metal moments that are too large, or that the real one lacks, and can choose the wrong order."], "caution": "The crystal's structure or ground state is in some doubt; see the notes after the results.", "structure": {"cell": {"a": 12.597, "b": 5.692, "c": 11.073, "beta": 115.94}, "sites": [["Sr", "2a", 0, 0, 0], ["Ca", "4i", 0.2469, 0, 0.8649], ["Ca", "4i", 0.2527, 0, 0.3846], ["Ca", "4i", 0.4976, 0, 0.2587], ["La", "2c", 0, 0, 0.5]], "relaxed_in": "r²SCAN", "starting_structure": "a calculated one from the Alexandria database"}, "values": {"mean_charges_e": {"Sr": 0.81, "Ca": 0.34, "La": -2.88}, "charges_of_unlike_sites_e": {"Ca1": -0.21, "Ca2": 0.66, "Ca3": 0.58}, "mean_basin_volumes_Å3": {"Sr": 34.2, "Ca": 37.1, "La": 100.0}}, "ground_state": {"method": "r²SCAN", "program": "our DFT code", "energy_above_hull_meV_per_atom": 45, "magnetic_order": "antiferromagnetic"}, "notes_on_the_results": {"notes": ["The remaining notes are on the crystal's structure and ground state.", "In its magnetic order, a distortion strains the crystal by up to 0.4% and shifts atoms by up to 0.02 Å, which is averaged out in the structure that is given."]}, "run_times": {"this_property": ["Our DFT code, r²SCAN single point with Bader charges (16 atoms, 140 k-points, spin-polarised): 3.1 min on 16 vCPUs (AMD EPYC)."]}}